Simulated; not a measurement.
{"formula": "K2Zr(BO3)2", "space_group": "R-3m", "property": "point defect", "of": {"defect": "Be on B's site"}, "method": {"name": "HSE06 supercell at one k-point, with the atoms held where r²SCAN left them after a search in PBEsol, and corrected for its size", "program": "VASP 6.6.1, with our DFT code for the band gap and the permittivities, and pydefect 0.10.1 for the correction", "known_error": "Only two deep acceptors' levels were checked, which were 0.06 and 0.13 eV deeper than measured; it binds localised holes less deeply than our study in r²SCAN, by up to 2 eV in the widest gaps."}, "notes": ["Charges from +1 to −1 were calculated, in a supercell of 66 atoms whose images lie 10.0 Å apart. There, at one mean-value k-point, away from Γ, VASP relaxed eight defect structures with PBEsol, and then, with r²SCAN, the best at each charge that the defect held. A relaxation stops, often at its first step in the second functional, once it is predicted to gain under 4 meV more in the first or 8 meV in the second, and that gain is counted. One that runs out of steps may have up to 50 meV left. The size correction (after Kumagai and Oba) uses a static permittivity of 7.7 to 9.7 by axis.", "Only the nearest neighbours are listed, so longer bonds may be left out.", "The remaining notes are on the crystal's structure and ground state.", "The gap in r²SCAN is typically 20 to 30% too narrow, by our tests."], "caution": "Some of these results are doubtful; see the notes after them.", "structure": {"cell": {"a": 5.297, "c": 17.456}, "sites": [["K", "6c", 0, 0, 0.21], ["Zr", "3a", 0, 0, 0], ["B", "6c", 0, 0, 0.404], ["O", "18h", 0.15, 0.85, 0.5955]], "relaxed_in": "r²SCAN", "starting_structure": "a measured one from the Crystallography Open Database"}, "values": {"host_band_gap_eV": 5.3, "stable_charges": [0, -1], "further_charges_may_be_stable": true, "transition_levels": [{"charges": "0/-1", "above_valence_band_eV": null, "below_conduction_band_eV": null}]}, "ground_state": {"method": "r²SCAN", "program": "our DFT code", "energy_above_hull_meV_per_atom": 0, "magnetic_order": "none"}, "notes_on_the_results": {"notes": ["VASP then ran HSE06 on two of the defect's structures and on the perfect cell, with the atoms held. Those are the states that were stable in r²SCAN or might become so, and the hybrid hasn't tested any other charge. The valence-band top is the perfect cell's highest level, moved by r²SCAN's step from its k-point to the true top, and the gap of 5.3 eV is HSE06's by our DFT code.", "As the Fermi level rises through the gap, the defect's charge goes from 0 to −1. (0/−1) isn't settled: at a charge of 0, the study in r²SCAN, with self-interaction taken out, traps its hole, and the hybrid binds it less than that study does, and by under 0.6 eV if at all, on a structure from that study. It isn't known whether the defect can turn positive.", "Counting from the valence-band top, the study from r²SCAN's energies, in the same gap, has (0/−1) at 1.06 eV. That study's energy at a charge of 0 isn't plain r²SCAN's, whose self-interaction tends to spread a carrier. The trapped hole's energy is taken from its orbital, as calculated in the same structure without that carrier.", "At a charge of −1, it has 3 O at 1.52 Å, where B had 3 O at 1.38 Å.", "With self-interaction taken out, the study in r²SCAN traps a hole 1.06 eV from the valence-band top, at a charge of 0. Methods can differ by half an eV or more on such a carrier, even on one structure.", "These further numbers aren't settled. A state at a charge of 0 isn't counted, since a carrier is bound less than in r²SCAN with its self-interaction taken out. If it is counted, then by HSE06's own states, at 0 and −1, (0/−1) lies 0.48 eV above the valence-band top.", "No starting structure put a second hole into the first one's distortion, so a state with two may lie lower than any here, which would deepen its level or add one.", "HSE06 often makes so wide a gap too narrow, by a few tenths of an eV or, in the widest, by over 2 eV, so levels may lie further from one edge or both than is given, and one just inside the true gap may be missed."]}, "run_times": {"this_property": ["Our DFT code, r²SCAN single point (11 atoms, 108 k-points): 6 s on 4 vCPUs (Intel Xeon).", "Our DFT code, HSE06 single point with band energies (11 atoms, 50 k-points, bands at 1 k-point): 9 s on 16 vCPUs (AMD EPYC).", "Our DFT code, r²SCAN single point with band energies (11 atoms, 196 k-points, bands at 4 k-points): 6 s on 4 vCPUs (Intel Xeon).", "Our DFT code, r²SCAN DFPT Γ-point phonons, permittivity and Born charges with their ground state (11 atoms, 108 k-points, further k-points of its own for the field's response): 14 s on 16 vCPUs (Intel Xeon).", "pydefect, finite-size charge corrections, 12 runs: 2 to 6 s each on 4 vCPUs (AMD EPYC), summing to 35 s.", "Its runs, timed or not, include those on the perfect crystal, and the semilocal search for the defect's structures."]}}